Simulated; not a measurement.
{"formula": "HfPd6Sn", "space_group": "P4/mmm", "property": "optical response and colour of a metal", "method": {"name": "r²SCAN", "program": "dft", "known_error": "In our tests on 21 metals, its reflectance near 633 nm missed the measured one by 4 percentage points in the median, but by 19 to 28 in copper, TiN and AuAl₂, and in an earlier test by 38 in VN."}, "notes": ["The spectrum is that of independent particles, without local fields or spin–orbit coupling. The free electrons' damping isn't calculated, but taken as 0.1 eV. The transitions between bands are smeared by 0.1 eV, and their lifetimes, which would smooth peaks and dips, are left out.", "A reflectance is a flat surface's at normal incidence, and the colour is that of its mirror reflection in daylight. They and ε are means over polarisations. The film is free-standing and has that mean ε, and the sunlight is AM1.5G. The sphere is far smaller than the wavelength, and a value for a range is a mean over photon energy. The dip is the lowest clear local minimum from 390 to 750 nm, and its place is only rough.", "The lowest plasmon is taken as the first energy at which ε₁ rises through zero with an ε₂ under 2, or under 5 if that zero is sharp."], "values": {"unscreened_plasma_energy_of_free_electrons_eV": 3.21, "least_unscreened_plasma_energy_over_polarisations_eV": 3.02, "polarisation_of_plasmon_and_onset": "none, as they are those of the mean ε", "lowest_plasmon_eV": null, "interband_onset_eV": null, "reflectance_percent": {"450 nm": 64, "550 nm": 59, "633 nm": 57, "650 nm": 57}, "permittivity_at_633_nm": {"ε1": 4.1, "ε2": 28}, "dip_in_reflectance": {"wavelength_nm": 610, "reflectance_percent": 56}, "interband_ε2": {"0.5 eV": 11, "0.75 eV": 13, "1 eV": 31, "1.25 eV": 48, "1.5 eV": 39, "2 eV": 27, "3 eV": 14, "5 eV": 7.8}, "colour_CIELAB": {"L*": 81, "a*": -1, "b*": -4, "C*": 4}, "sunlight_absorbed_by_an_opaque_piece_percent": 41, "daylight_through_a_10_nm_film_percent": 14, "width_of_hyperbolic_range_eV": 0.0, "absorption_of_a_small_sphere_in_water_um2_per_um3": {"400 to 700 nm": 11, "700 to 1350 nm": 2.9}, "mean_interband_ε2_from_800_to_2500_nm": 30}, "structure": {"cell": {"a": 3.994, "c": 7.978}, "sites": [["Hf", "1a", 0, 0, 0], ["Pd", "1c", 0.5, 0.5, 0], ["Pd", "1d", 0.5, 0.5, 0.5], ["Pd", "4i", 0, 0.5, 0.2455], ["Sn", "1b", 0, 0, 0.5]], "relaxed_in": "r²SCAN", "starting_structure": "a calculated one, made by putting other elements into a structure from the Materials Project or the Crystallography Open Database and relaxing it with the learned potential PET-OMat"}, "ground_state": {"method": "r²SCAN", "program": "dft", "energy_above_hull_meV_per_atom": 0, "magnetic_order": "none"}, "notes_on_the_results": {"notes": ["The free electrons' plasma energy is 3.21 eV (3.3 across c and 3.0 along c). The mean ε₁ first rises through zero at 0.49 eV, but with an ε₂ of 20 that is too damped to count as a plasmon. The mean ε has no plasmon up to 24 eV.", "Up to 8 eV, the mean ε₂ of the transitions between bands has a local peak of 48 at 1.3 eV. It is already over 1 at 0.3 eV, the lowest energy that is looked at, so no onset is given.", "The absorption of a small sphere of it in water has no strong, clear peak between 0.5 and 5 eV, but rises to 69 μm² per μm³ by 5 eV. The sphere's plasmon needs ε₁ near −3.5 and a small ε₂.", "From 4.24 eV to 4.46 eV, ε₁ is negative for one polarisation and positive for another, and that is the widest of several such stretches. But to count as hyperbolic it has to be larger in size than ε₂ in both, and no such range is 0.05 eV wide. Within that stretch it comes nearest at 4.36 eV, where ε is −3.1 + 11i across c and 0.57 + 9.5i along c."]}, "run_times": {"this_property": ["r²SCAN single point with independent-particle optics (8 atoms, 486 k-points, 150 bands, k·p interpolation between the k-points): 1.7 min on 4 vCPUs (AMD EPYC)."]}}